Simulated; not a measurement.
{"formula": "Ca2FeMoO6", "space_group": "C2/m", "property": "magnetocrystalline anisotropy and orbital moments", "method": {"name": "r²SCAN with spin–orbit coupling, by second variation with a local stand-in for r²SCAN's exchange–correlation kernel in the spins' response", "program": "dft", "known_error": "On insulators with first-row d³ or high-spin d⁵ ions in our tests, it missed the measured anisotropy by up to 0.35 meV per magnetic atom."}, "notes": ["The finest k-mesh has 1,568 points, with 134 empty bands and a smearing of 0.1 eV.", "An element's sites are numbered as they come in the structure.", "The remaining notes are on the crystal's structure and ground state.", "In our tests on oxides, the gap in r²SCAN with a U missed measured ones by 0.5 eV on average, and was about as often too wide as too narrow.", "r²SCAN+U can choose the wrong magnetic order, or give one to a crystal that really has none."], "caution": "Some of these results are doubtful; see the notes after them.", "values": {"anisotropy_constant_MJ_per_m3": null}, "structure": {"cell": {"a": 9.428, "b": 5.53, "c": 5.549, "beta": 125.66}, "sites": [["Ca", "4i", 0.2503, 0, 0.7317], ["Fe", "2a", 0, 0, 0], ["Mo", "2d", 0, 0.5, 0.5], ["O", "4i", 0.2596, 0, 0.1582], ["O", "8j", 0.056, 0.2589, 0.3207]], "relaxed_in": "r²SCAN+U (U = 2.5 eV on Fe and 2.7 eV on Mo)", "starting_structure": "a calculated one from the Alexandria database"}, "ground_state": {"method": "r²SCAN+U", "program": "dft", "energy_above_hull_meV_per_atom": 42, "magnetic_order": "antiferromagnetic"}, "notes_on_the_results": {"notes": ["None of the figures below is given as a value, since r²SCAN loses the gap that the crystal has in its ground state.", "Spin–orbit coupling is added to the collinear state by second variation. In r²SCAN the spin moments within atomic spheres are Fe ±3.58, O1 ±0.06, O2 ±0.06 μB. This calculation leaves out the U, so its moments and gap differ from the ground state's.", "The easiest direction comes out as [201]. Spins along [0.21 0 1] cost 0.57 meV per magnetic atom more, and along b, the hardest, 0.80. The barrier between the first two is K = 0.77 MJ/m³, to within about 0.02 from the k-points and their smearing.", "Orbital moments within atomic spheres, in second variation, with the spins along [201] and then along [0.21 0 1], and positive where parallel to the atom's spin: Fe 0.053 and 0.049 μB.", "In the calculated order, spins are parallel out to 5.46 Å, and opposed in all of the Fe–Fe pairs at 5.49 Å and in none at 5.53 Å. The real crystal's pattern can be another.", "The remaining notes are on the crystal's structure and ground state.", "Another structure of this formula, a measured one (COD 4002219) in space group P2_1/c, lies 37 meV per atom below the crystal."]}, "run_times": {"this_property": ["r²SCAN single point with force-theorem magnetic anisotropy, 3 runs (20 atoms, spin-polarised): from 34 s (64 k-points) to 2.6 min (196 k-points, 1,568-point k-mesh for the non-self-consistent bands) on 16 vCPUs, summing to 4.2 min.", "pymatgen, Ewald sums of magnetic dipoles: 2 s on 4 vCPUs (AMD EPYC).", "Together these used 67 vCPU-minutes."]}}